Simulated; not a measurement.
{"material": "GaN with Be on 4.17% of the cation sites and Si on 4.17% of the cation sites, stress-free", "series": ["GaN with 2 X on cation sites and 2 Si on cation sites, in a cell of 48 formula units, stress-free: the element X changes", "GaN with 2 Be on cation sites and 2 X on cation sites, in a cell of 48 formula units, stress-free: the element X changes", "GaN with n Be on cation sites and n Si on cation sites, in a cell of 48 formula units, stress-free: the number n changes"], "method": "Plane-wave PAW DFT in our DFT code, with static nuclei, in a neutral periodic cell of 48 formula units, Ga44Be2Si2N48. Structures were searched with the learned potential PET-MAD, which also proposed the steps, and relaxed on r²SCAN+rVV10's forces at the k-point (¼, ¼, ¼). Values in r²SCAN, PBEsol and LDA are each relaxed again in that functional, on its own lattice, and HSE06's are single points on the r²SCAN+rVV10 structures. Energies, gaps and charges are taken on four k-points that include Γ, after a search for lower electronic states, which also tries spin in the main method, and in the others if the gap is narrow. A gap is between the last filled and the first empty level there, a defect's included. The smooth cutoff is centred at 570 eV, or 510 eV in HSE06. The cell's size and c/a are free, and it keeps its hexagonal or cubic shape. The cations are in one fixed quasi-random arrangement. Coordinations are Hoppe's effective ones, with their weighted bond lengths. The layered structure is the wurtzite's own cell, relaxed with each column's mean buckling held at zero, so it needn't be a minimum. Rock salt and zinc blende have a quasi-random arrangement of their own. Two cells' levels are lined up by the mean electrostatic potential at their N atoms. There is no vibrational, surface or interface energy.", "known_errors": ["The checks against measurements give mean differences, for r²SCAN+rVV10 unless another method is named. Our marks were set beforehand. A value's is in brackets, and changes between compositions or stresses have to be within 50% of their size, with 80% going the right way.", "The lattice constant a, against AlScN and GaScN films: 0.8% off on 13 values (mark 1%); the changes are 31% off; 9 of 9 go the right way. This met our marks.", "The ratio c/a, against AlScN, AlBN, GaScN and ZnMgO films: 0.9% off on 20 values (mark 1.5%); the changes are 33% off; 12 of 12 go the right way. This met our marks.", "The HSE06 gap, against AlScN, AlBN, AlYN and ZnMgO films: 12% off on 13 values (mark 10%); the changes are 39% off; 7 of 8 go the right way. This missed our marks.", "The dopant's share past which rock salt is lower than wurtzite, against where it first appears in films: 33% off on 4 values (mark 25%). This missed our marks. It's 49% against 35 to 40% in AlScN, 37% against 58% in ZnMgO, and 19% against 30% in AlCrN.", "Other dopants weren't checked, nor the effects of vacancies or strain.", "VASP's r²SCAN+rVV10 differs by 1% on 7 energies (of 339 meV per formula unit on average).", "In undoped crystals, on 33 energies (of 350 meV per formula unit on average), the differences from the RPA are 3% for r²SCAN+rVV10, 5% for r²SCAN, 9% for PBEsol, 6% for LDA and 4% for HSE06.", "A doped cell's stress-free phases are searched twice, the second time harder. So a lower form may remain.", "Another quasi-random arrangement of the dopants changed 36 energies between phases by 5% on average, and 27 meV per formula unit at most."], "energy_over_the_wurtzite_phase_meV_per_formula_unit": {"layered hexagonal (held flat)": {"r²SCAN+rVV10": 484.4, "r²SCAN": 488.6, "PBEsol": 459.5, "LDA": 477.6, "HSE06": 483.2, "methods_agree_on_the_sign": "yes"}, "rock salt": {"r²SCAN+rVV10": 900.3, "r²SCAN": 951.0, "PBEsol": 857.0, "LDA": 876.6, "HSE06": 953.6, "methods_agree_on_the_sign": "yes"}, "zinc blende": {"r²SCAN+rVV10": 17.3, "r²SCAN": 17.7, "PBEsol": 15.2, "LDA": 14.5, "HSE06": 22.5, "methods_agree_on_the_sign": "yes"}}, "lowest_of_these": {"r²SCAN+rVV10": "wurtzite", "r²SCAN": "wurtzite", "PBEsol": "wurtzite", "LDA": "wurtzite", "HSE06": "wurtzite"}, "changes": {"from": "GaN, stress-free", "the layered hexagonal (held flat) phase's energy over the wurtzite phase's, in meV per formula unit": {"r²SCAN+rVV10": -5.8, "r²SCAN": -6.8, "PBEsol": -8.6, "LDA": -9.4, "HSE06": -6.5, "methods_agree_on_the_sign": "yes"}, "the rock salt phase's energy over the wurtzite phase's, in meV per formula unit": {"r²SCAN+rVV10": 9.0, "r²SCAN": 3.9, "PBEsol": -3.5, "LDA": -4.0, "HSE06": -1.5, "methods_agree_on_the_sign": "no"}, "the zinc blende phase's energy over the wurtzite phase's, in meV per formula unit": {"r²SCAN+rVV10": 3.6, "r²SCAN": 3.7, "PBEsol": 3.6, "LDA": 3.7, "HSE06": 3.6, "methods_agree_on_the_sign": "yes"}, "the wurtzite phase's gap, in eV": {"r²SCAN+rVV10": 0.09, "r²SCAN": 0.1, "PBEsol": 0.09, "LDA": 0.08, "HSE06": 0.1, "methods_agree_on_the_sign": "yes"}, "the wurtzite phase's last filled and first empty levels, in eV": {"HSE06": [0.07, 0.16]}}, "phases": {"wurtzite": {"search": "PET-MAD relaxed 51 starts, of which 51 kept this phase, and r²SCAN+rVV10 refined 2.", "r²SCAN+rVV10": {"a_A": 3.153, "c_A": 5.135, "c_over_a": 1.629, "mean_u": 0.3767, "least_and_most_buckling_of_a_column_A": [0.59, 0.71], "volume_per_cation_site_A3": 22.1, "by_element": {"Ga": {"coordination": 4.0, "bond_A": 1.94, "bader_charge_e": 1.67}, "Be": {"coordination": 3.9, "bond_A": 1.812, "bader_charge_e": 1.73}, "Si": {"coordination": 4.0, "bond_A": 1.775, "bader_charge_e": 3.14}, "N": {"coordination": 3.9, "bond_A": 1.923, "bader_charge_e": -1.73}}}, "r²SCAN": {"a_A": 3.16, "c_A": 5.146}, "PBEsol": {"a_A": 3.158, "c_A": 5.146}, "LDA": {"a_A": 3.129, "c_A": 5.102}, "gap_eV": {"r²SCAN+rVV10": 2.46, "r²SCAN": 2.46, "PBEsol": 1.98, "LDA": 2.21, "HSE06": 3.36}}, "layered hexagonal (held flat)": {"r²SCAN+rVV10": {"a_A": 3.268, "c_A": 4.715, "c_over_a": 1.443, "mean_u": 0.5, "least_and_most_buckling_of_a_column_A": [0.0, 0.0], "volume_per_cation_site_A3": 21.8, "by_element": {"Ga": {"coordination": 3.5, "bond_A": 1.929, "bader_charge_e": 1.71}, "Be": {"coordination": 3.0, "bond_A": 1.728, "bader_charge_e": 1.74}, "Si": {"coordination": 3.5, "bond_A": 1.784, "bader_charge_e": 3.12}, "N": {"coordination": 3.4, "bond_A": 1.906, "bader_charge_e": -1.76}}}, "r²SCAN": {"a_A": 3.268, "c_A": 4.762}, "PBEsol": {"a_A": 3.274, "c_A": 4.729}, "LDA": {"a_A": 3.247, "c_A": 4.678}, "gap_eV": {"r²SCAN+rVV10": 2.0, "r²SCAN": 1.97, "PBEsol": 1.5, "LDA": 1.76, "HSE06": 2.83}, "last_filled_and_first_empty_levels'_shifts_from_the_wurtzite_phase_eV": {"HSE06": [0.47, -0.05]}}, "rock salt": {"search": "PET-MAD relaxed 51 starts, of which 51 kept this phase, and r²SCAN+rVV10 refined 5.", "r²SCAN+rVV10": {"a_A": 4.195, "volume_per_cation_site_A3": 18.45, "by_element": {"Ga": {"coordination": 5.9, "bond_A": 2.097, "bader_charge_e": 1.76}, "Si": {"coordination": 5.9, "bond_A": 1.949, "bader_charge_e": 3.11}, "Be": {"coordination": 3.0, "bond_A": 1.729, "bader_charge_e": 1.74}, "N": {"coordination": 5.6, "bond_A": 2.07, "bader_charge_e": -1.82}}}, "r²SCAN": {"a_A": 4.205}, "PBEsol": {"a_A": 4.206}, "LDA": {"a_A": 4.168}, "gap_eV": {"r²SCAN+rVV10": 1.27, "r²SCAN": 1.26, "PBEsol": 0.69, "LDA": 0.72, "HSE06": 2.04}, "last_filled_and_first_empty_levels'_shifts_from_the_wurtzite_phase_eV": {"HSE06": [0.12, -1.2]}}, "zinc blende": {"search": "PET-MAD relaxed 51 starts, of which 51 kept this phase, and r²SCAN+rVV10 refined 2.", "r²SCAN+rVV10": {"a_A": 4.455, "volume_per_cation_site_A3": 22.11, "by_element": {"Ga": {"coordination": 4.0, "bond_A": 1.941, "bader_charge_e": 1.65}, "Si": {"coordination": 4.0, "bond_A": 1.771, "bader_charge_e": 3.14}, "Be": {"coordination": 3.9, "bond_A": 1.812, "bader_charge_e": 1.73}, "N": {"coordination": 3.9, "bond_A": 1.924, "bader_charge_e": -1.72}}}, "r²SCAN": {"a_A": 4.465}, "PBEsol": {"a_A": 4.464}, "LDA": {"a_A": 4.423}, "gap_eV": {"r²SCAN+rVV10": 2.27, "r²SCAN": 2.27, "PBEsol": 1.8, "LDA": 2.03, "HSE06": 3.14}, "last_filled_and_first_empty_levels'_shifts_from_the_wurtzite_phase_eV": {"HSE06": [0.01, -0.21]}}}, "r²SCAN+rVV10_structure_of_the_wurtzite_phase": {"cell_A": [[9.458, 0.0, 0.0], [0.0, 10.922, 0.0], [0.0, 0.0, 10.271]], "fractional_positions": {"Ga": "0.0011 0.9990 0.9999; 0.1684 0.2496 0.9994; 0.9995 0.1665 0.2500; 0.1696 0.4160 0.2506; 0.0057 0.9996 0.5004; 0.1726 0.2447 0.5007; 0.0001 0.1664 0.7505; 0.1706 0.4158 0.7465; 0.0012 0.4993 0.9993; 0.1682 0.7510 0.9990; 0.0004 0.6662 0.2510; 0.1701 0.9184 0.2563; 0.0017 0.5011 0.5024; 0.1688 0.7531 0.5016; 0.9996 0.6673 0.7505; 0.1716 0.9191 0.7457; 0.3338 0.0005 0.9988; 0.4991 0.2538 0.9949; 0.3357 0.1644 0.2549; 0.4972 0.4185 0.2508; 0.4947 0.2482 0.5061; 0.3371 0.1669 0.7460; 0.3368 0.4978 0.9938; 0.5008 0.7498 0.9989; 0.3336 0.6629 0.2509; 0.4991 0.9181 0.2561; 0.4974 0.7530 0.4985; 0.3359 0.6629 0.7466; 0.4963 0.9185 0.7454; 0.6651 0.0005 0.9995; 0.8328 0.2501 0.9997; 0.6651 0.1683 0.2505; 0.8333 0.4187 0.2511; 0.6602 0.0012 0.5009; 0.8332 0.2496 0.5016; 0.6628 0.1711 0.7496; 0.8282 0.4174 0.7497; 0.6622 0.4996 0.9950; 0.8310 0.7491 0.9999; 0.8308 0.9174 0.2521; 0.6624 0.4992 0.5040; 0.8332 0.7513 0.4988; 0.6637 0.6624 0.7487; 0.8316 0.9169 0.7496", "Be": "0.3339 0.9999 0.5021; 0.5035 0.4142 0.7471", "Si": "0.3347 0.4985 0.5041; 0.6656 0.6662 0.2508", "N": "0.9996 0.9973 0.1897; 0.1681 0.2493 0.1900; 0.0010 0.1685 0.4383; 0.1810 0.4223 0.4441; 0.9995 0.9991 0.6891; 0.1665 0.2494 0.6881; 0.0000 0.1665 0.9399; 0.1674 0.4168 0.9357; 0.0017 0.4996 0.1899; 0.1686 0.7503 0.1901; 0.0011 0.6678 0.4387; 0.1782 0.9199 0.4435; 0.9996 0.4997 0.6898; 0.1679 0.7487 0.6895; 0.9993 0.6674 0.9409; 0.1674 0.9167 0.9365; 0.3352 0.9986 0.1865; 0.5002 0.2537 0.1874; 0.3352 0.1562 0.4423; 0.4858 0.4228 0.4413; 0.3344 0.0018 0.6772; 0.4999 0.2618 0.6925; 0.3337 0.1663 0.9368; 0.5002 0.4176 0.9248; 0.3335 0.4998 0.1839; 0.5119 0.7430 0.1947; 0.3334 0.6518 0.4432; 0.4891 0.9195 0.4425; 0.3402 0.4962 0.6753; 0.5008 0.7494 0.6856; 0.3343 0.6662 0.9368; 0.4996 0.9153 0.9372; 0.6652 0.0003 0.1892; 0.8321 0.2525 0.1890; 0.6643 0.1698 0.4391; 0.8324 0.4185 0.4395; 0.6658 0.0021 0.6894; 0.8337 0.2504 0.6894; 0.6663 0.1669 0.9390; 0.8323 0.4178 0.9402; 0.6650 0.5132 0.1931; 0.8193 0.7427 0.1941; 0.6652 0.6664 0.4238; 0.8323 0.9185 0.4397; 0.6562 0.4954 0.6901; 0.8307 0.7483 0.6869; 0.6661 0.6667 0.9374; 0.8327 0.9156 0.9401"}}, "run_times": ["one phase's search with PET-MAD, and its r²SCAN+rVV10 relaxations in our DFT code, 6 runs (96 atoms): 126 to 345 s each on 8 vCPUs (AMD EPYC, AMD EPYC 9755, Intel Xeon, Intel Xeon 6975P-C).", "one route's r²SCAN+rVV10 relaxations and elastic bands in our DFT code, with starts and steps from PET-MAD (96 atoms): 880 s on 8 vCPUs (AMD EPYC 9755).", "r²SCAN+rVV10 single points in our DFT code, with a search for lower electronic states and Bader charges (96 atoms): 866 s on 8 vCPUs (AMD EPYC 9755).", "the phases, bands and saddle relaxed again in r²SCAN, in our DFT code, with steps from PET-MAD (96 atoms): 1,024 s on 8 vCPUs (AMD EPYC 9755).", "r²SCAN single points in our DFT code, with a search for lower electronic states (96 atoms): 158 s on 8 vCPUs (AMD EPYC 9755).", "the phases, bands and saddle relaxed again in PBEsol, in our DFT code, with steps from PET-MAD (96 atoms): 547 s on 8 vCPUs (AMD EPYC 9755).", "PBEsol single points in our DFT code, with a search for lower electronic states (96 atoms): 269 s on 8 vCPUs (AMD EPYC 9755).", "the phases, bands and saddle relaxed again in LDA, in our DFT code, with steps from PET-MAD (96 atoms): 573 s on 8 vCPUs (AMD EPYC 9755).", "LDA single points in our DFT code, with a search for lower electronic states (96 atoms): 130 s on 8 vCPUs (AMD EPYC 9755).", "HSE06 single points in our DFT code, with a search for lower electronic states (96 atoms): 55 s on one H100."]}